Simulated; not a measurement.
{"material": "amorphous Al₆₂Si₂₁B₁₇ oxynitride with 47% N", "nominal_atomic_percent": {"Al": 26.96, "B": 7.39, "N": 26.56, "O": 29.95, "Si": 9.13}, "how_its_cells_were_made": "The learned potential PET-MAD-S 1.6 cooled 6 melts of about 100 atoms (starting temperature 3900 to 4200 K) at 110 to 120 K/ps, with its pressure corrected to DFT's, to 45% of their starting temperature, and then to 300 K in a few ps. VASP, in r²SCAN+rVV10 without spin, then relaxed each glass's atoms and volume at 0 K. Springs kept the hot anions from pairing. So fast a quench leaves more disorder than a real glass has, and the composition may really crystallise or unmix.", "cell": "Number 4 of 6. One cell's values scatter about the glass's.", "atoms_in_the_cell": {"Al": 27, "B": 8, "N": 27, "O": 30, "Si": 9}, "structure": {"method": "A learned potential's quench, last relaxed in r²SCAN+rVV10 by our DFT code.", "cubic_cell_side_angstrom": 10.234, "positions_angstrom": {"Al": [[0.96, 1.85, 5.24], [7.25, 4.98, 1.82], [5.75, 7.25, 8.87], [4.59, 1.57, 8.87], [5.14, 2.97, 1.92], [2.1, 0.85, 9.92], [3.36, 8.1, 2.66], [8.79, 0.63, 7.01], [4.58, 5.36, 6.58], [1.62, 2.41, 7.57], [2.97, 4.03, 1.31], [8.34, 2.06, 4.85], [9.66, 5.99, 1.68], [0.92, 8.89, 4.62], [5.11, 9.15, 7.08], [9.89, 4.37, 6.81], [2.03, 5.66, 4.03], [5.65, 1.68, 5.96], [6.59, 7.67, 2.81], [8.51, 9.23, 3.95], [4.72, 5.35, 3.63], [2.84, 8.03, 9.31], [0.7, 9.13, 0.65], [8.31, 8.43, 0.98], [5.36, 4.57, 9.33], [3.67, 0.77, 1.82], [0.81, 9.62, 7.64]], "B": [[0.6, 4.36, 9.72], [4.62, 9.99, 4.36], [8.44, 2.64, 2.18], [4.39, 6.98, 1.11], [3.44, 3.52, 5.56], [9.65, 4.18, 3.7], [1.27, 6.96, 7.08], [1.03, 0.14, 2.83]], "N": [[9.7, 4.95, 0.06], [3.4, 4.87, 5.03], [5.72, 0.65, 4.39], [8.38, 4.06, 7.89], [1.77, 0.18, 1.64], [0.12, 5.54, 3.6], [9.8, 3.27, 4.91], [0.89, 4.03, 8.19], [4.15, 9.3, 5.5], [7.4, 2.02, 6.39], [2.29, 7.63, 4.1], [1.52, 8.4, 6.44], [7.89, 6.71, 1.92], [7.33, 9.37, 2.41], [1.92, 4.55, 0.01], [0.53, 6.01, 6.26], [7.88, 1.79, 3.15], [1.59, 9.41, 9.27], [4.9, 7.03, 2.56], [8.23, 1.27, 8.68], [1.92, 6.69, 8.32], [2.35, 2.7, 5.9], [0.43, 1.07, 6.91], [8.86, 3.99, 2.53], [5.92, 4.27, 2.8], [6.73, 8.0, 7.1], [3.21, 7.75, 0.88]], "O": [[2.98, 5.2, 2.6], [5.6, 1.28, 1.79], [5.19, 0.65, 7.44], [8.46, 2.24, 0.87], [5.85, 5.7, 7.97], [3.38, 2.5, 2.24], [5.92, 2.85, 8.67], [0.51, 1.69, 9.87], [9.22, 9.11, 7.67], [3.74, 4.62, 8.12], [8.77, 0.25, 5.18], [8.67, 6.59, 8.48], [5.06, 6.37, 0.05], [3.91, 0.66, 0.07], [5.76, 5.93, 5.23], [4.77, 3.2, 5.99], [7.26, 8.28, 9.63], [9.62, 8.0, 4.72], [4.0, 9.74, 3.08], [2.87, 1.87, 8.61], [10.17, 9.52, 3.0], [1.44, 0.47, 4.16], [9.29, 9.91, 0.39], [8.27, 6.0, 5.56], [10.08, 7.65, 1.04], [4.52, 3.71, 0.41], [3.89, 7.01, 6.52], [7.08, 4.81, 10.18], [7.08, 8.03, 4.5], [4.47, 8.46, 8.6]], "Si": [[9.19, 1.25, 10.05], [7.47, 2.64, 7.99], [2.27, 5.05, 8.65], [8.08, 8.06, 8.19], [3.06, 8.03, 5.64], [8.42, 5.1, 9.22], [6.92, 6.94, 5.7], [9.74, 6.41, 5.0], [6.64, 0.67, 2.89]]}}, "density": {"method": "The volume that VASP's r²SCAN+rVV10 gave after the learned potential's quench.", "known_error": "It was 4% from the measured density (root mean square) in 45 oxide glasses and dense films.", "g_per_cm3": 2.98}, "thermal_conductivity": {"method": "Calculated by the harmonic theory of Allen and Feldman, in r²SCAN+rVV10 without spin, by our plane-wave PAW DFT code. That relaxed the cell's atoms again at its volume, to 0.003 eV/Å, and found its force constants by perturbation theory, at 500 eV and Γ. They were interpolated to 4×4×4 wavevectors, with the long-ranged forces of the Born charges. A mode's diffusivity sums its couplings to the others by the heat flux, and we gave that sum's delta function a Gaussian's standard deviation of 1.7 meV, which is four spacings of the lower half of the modes. The modes have Bose–Einstein statistics, and the structure is frozen at every temperature. Anharmonicity, the long free paths of sound waves, any electrons' heat and a film's interfaces are left out.", "known_error": "It usually reads low, and it failed its check on films. For about 55 bulk oxide glasses at room temperature, it gave a median 0.8 of the measured value, and 0.65 to 1.1 for eight in ten. About a quarter of those were measured as diffusivities, which we multiplied by our own heat capacities. For 19 oxide and nitride films the median was 0.8 too, but that range was 0.5 to 1.6, and it predicted the changes between one laboratory's films no better than assuming none. In–Zn and In–Ga–Zn oxides read 0.45 to 0.75, and no oxide of Hf or Zr could be checked. Other temperatures are nearly unchecked, and the cold values can be much lower still, as Si₃N₄'s was at 100 K.", "cautions": ["Some of these results are doubtful; see the notes after them."], "at_300_k_w_per_m_k": 1.34, "along_x_y_and_z_at_300_k_w_per_m_k": [1.3, 1.31, 1.39], "by_temperature_w_per_m_k": {"100 K": 0.512, "150 K": 0.813, "200 K": 1.04, "250 K": 1.21, "300 K": 1.34, "400 K": 1.5, "500 K": 1.6, "600 K": 1.66}, "notes_on_the_results": {"cautions": ["In this cell, halving or doubling the Gaussian changes the value at 100 K by 14%."]}}, "dielectric_response": {"method": "Perturbation theory in r²SCAN+rVV10 by our DFT code, on a shifted 2×2×2 mesh, with the ions' part from the harmonic modes at Γ. One soft mode can dominate that part in a cell.", "known_error": "These weren't themselves checked against measurements. In 356 oxide cells both constants were a median 2% above those of a method in VASP, whose static constant erred by about 25% against measured oxides. That one was 1.6 to 1.8 times too high for five of nine films with much La or Zr, and only 0.4 to 0.6 of the four highest measured constants, those of Nb₂O₅, SrTa₂O₆, LaLuO₃ and a bismuth borate.", "electronic_dielectric_constant": 3.4, "static_dielectric_constant": 8.18, "mean_born_charges_e": {"Al": 2.79, "B": 1.99, "N": -2.26, "O": -1.97, "Si": 3.2}}, "run_times": ["r²SCAN+rVV10 relaxation, perturbation theory with a field and Allen–Feldman sums in our DFT code (101 atoms): 344 s on 16 vCPUs (AMD EPYC)."]}